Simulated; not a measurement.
{"formula": "Ba6HfO8", "space_group": "Fm-3m", "property": "Seebeck coefficient against doping and temperature", "of": {"carriers": "electrons"}, "method": {"name": "Boltzmann equation at a constant relaxation time, on HSE06's bands with spin–orbit coupling, as our own script fitted them to its levels and r²SCAN's", "program": "The DFT code and BoltzTraP2 26.3.1", "known_error": "In our only tests with gaps over 1 eV in r²SCAN, on three oxides and TiCoSb, whose gaps reach 2.2 eV, it fell short of all 14 measured coefficients, typically by a third."}, "notes": ["BoltzTraP2 interpolated the bands from 36 k-points that symmetry leaves distinct, and misses further points near the edges by about 2 meV.", "Each mass is that of one parabolic band with as many electrons and the same conductivity or Seebeck coefficient.", "While one sign of carrier conducts, the coefficient depends on how the relaxation time changes with energy, and not on its length. The second set of values has scattering in proportion to the density of states, which in doped crystals missed measurements by more, nearly always falling short, and sometimes had the wrong sign.", "Doping only moves the Fermi level in the static crystal's bands, which is crude at 10²¹ per cm³. Phonon drag and polarons are left out, and whether the crystal can be so doped or so heated isn't calculated.", "The remaining notes are on the crystal's structure and ground state.", "The gap in r²SCAN is typically 20 to 30% too narrow, by our tests."], "structure": {"cell": {"a": 10.761}, "sites": [["Ba", "24d", 0, 0.25, 0.25], ["Hf", "4a", 0, 0, 0], ["O", "8c", 0.25, 0.25, 0.25], ["O", "24e", 0.1992, 0, 0]], "relaxed_in": "r²SCAN", "starting_structure": "a calculated one from the Alexandria database"}, "values": {"net_doping_per_cm3": [1e+18, 1e+19, 1e+20, 1e+21], "seebeck_coefficient_microvolt_per_K": {"300 K": [-428, -236, -83, -51], "600 K": [-528, -332, -160, -93], "900 K": [-609, -412, -233, -128]}, "seebeck_coefficient_with_scattering_by_density_of_states_microvolt_per_K": {"300 K": [-375, -188, -51, -14], "600 K": [-466, -270, -96, -17], "900 K": [-519, -323, -137, -30]}, "conductivity_over_relaxation_time_1e18_per_ohm_m_s": {"300 K": [0.045, 0.44, 4.2, 34], "600 K": [0.042, 0.42, 4.0, 34], "900 K": [0.039, 0.39, 3.8, 34]}, "fermi_level_above_the_conduction_band_bottom_eV": {"300 K": [-0.06, 0.0, 0.12, 0.4], "600 K": [-0.19, -0.06, 0.1, 0.38], "900 K": [-0.33, -0.15, 0.05, 0.35]}, "conductivity_mass_in_electron_masses": {"300 K": [0.63, 0.64, 0.68, 0.82], "600 K": [0.67, 0.67, 0.71, 0.82], "900 K": [0.72, 0.72, 0.74, 0.84]}, "seebeck_mass_in_electron_masses": {"300 K": [0.6, 0.61, 0.63, 1.7], "600 K": [0.65, 0.66, 0.72, 1.7], "900 K": [0.81, 0.82, 0.92, 1.6]}, "highest_power_factor_over_relaxation_time_1e10_W_per_m_K2_s": {"300 K": 9.1, "600 K": 30, "900 K": 55}, "doping_at_that_power_factor_per_cm3": {"300 K": 1e+21, "600 K": 1e+21, "900 K": 1e+21}, "seebeck_coefficient_at_that_power_factor_microvolt_per_K": {"300 K": -51, "600 K": -93, "900 K": -128}, "with_a_coefficient_of_at_least_100_microvolt_per_K": {"highest_power_factor_over_relaxation_time_1e10_W_per_m_K2_s": {"300 K": 3.1, "600 K": 26}, "doping_at_that_power_factor_per_cm3": {"300 K": 4e+19, "600 K": 7e+20}, "seebeck_coefficient_at_that_power_factor_microvolt_per_K": {"300 K": -130, "600 K": -101}}, "gap_of_these_bands_eV": 3.74}, "ground_state": {"method": "r²SCAN", "program": "dft", "energy_above_hull_meV_per_atom": 67, "magnetic_order": "none"}, "notes_on_the_results": {"notes": ["The bands are r²SCAN's, corrected by a fit to HSE06's own levels at 32 k-points. Near the edges the fit misses a point that is left out of it by about 3 meV, on average.", "The bands have a gap of 3.74 eV, against a gap of 2.75 eV in r²SCAN with spin–orbit coupling.", "Within 0.3 eV of their bottom, the conduction bands have minima at Γ (one valley) and at Γ (one valley, shared by 3 bands, 0.29 eV higher).", "The highest power factor is sought among the dopings of 10¹⁷ to 10²¹ per cm³ that give the coefficient the carriers' own sign, and leave the Fermi level within 0.5 eV of the gap. At 300, 600 and 900 K it is still rising at one of those limits. At 300 and 600 K its coefficient is under 100 μV/K in size, so the carriers' own conduction of heat would leave a poor thermoelectric."]}, "run_times": {"this_property": ["r²SCAN+SOC single point with band energies, 3 runs (15 atoms, 3×3×3 k-mesh): from 8 s (bands at 5 k-points) to 25 s (bands at 43 k-points) on 16 vCPUs (Intel Xeon), summing to 51 s.", "r²SCAN+SOC single point with band energies, 2 runs (15 atoms, 3×3×3 k-mesh): 20 s (bands at 2 k-points) and 31 s (bands at 3 k-points) on 4 vCPUs (Intel Xeon).", "Gaussian-process model of a hybrid's correction to the bands, 3 runs: 1 s each on 4 vCPUs (AMD EPYC), summing to 3 s.", "HSE06+SOC single point with band energies, 2 runs (15 atoms, 16 k-points, light settings): 2.3 min (bands at 18 k-points) and 2.5 min (bands at 11 k-points) on 16 vCPUs (Intel Xeon).", "BoltzTraP2, band interpolation and Boltzmann transport (15 atoms, 16 bands, 36 irreducible k-points): 5 s on 4 vCPUs (AMD EPYC).", "BoltzTraP2, band interpolation and search for valleys (15 atoms, 16 bands, 36 irreducible k-points): 2 s on 4 vCPUs (AMD EPYC).", "Together these used 94 vCPU-minutes."]}}